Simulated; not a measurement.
{"formula": "Hg3UTe2Cl6", "space_group": "P2_1/c", "property": "magnetic ordering temperature, exchange couplings and magnons", "method": {"name": "r²SCAN+rVV10 fit to collinear orders' energies, with a classical Monte Carlo", "program": "The DFT code and UppASD 6.0.2", "known_error": "Our tests had too few crystals with such spins to give its error."}, "notes": ["These values belong to the calculated collinear order, which may well not be the real one, and another order would have others.", "The couplings are from the energies of collinear orders, with the relaxed crystal held. 11 runs were made, in cells of up to 48 atoms. The k-meshes have 8 to 18 points.", "The Curie–Weiss temperature is much rougher than an ordering temperature, and can have the wrong sign where couplings compete.", "With the same couplings, quantum spins S would have mean-field and Curie–Weiss temperatures (S + 1)/S times as large as these classical ones.", "The remaining notes are on the crystal's structure and ground state.", "A partly filled 5f shell has several states in r²SCAN, and a calculation can end in one that is up to 0.1 eV per atom above the lowest, with another gap and another ranking of the magnetic orders.", "The ground state's moments on uranium are the spins alone, without the orbital moments that spin–orbit coupling brings. The real moments on uranium, and their order, may be quite different, or they may vanish.", "r²SCAN puts the filled 5f levels of uranium too high and the empty ones too low, so the real gap may be much wider than r²SCAN's, as it was by 1.5 to 2 eV in our tests of three dioxides.", "r²SCAN+rVV10 can choose the wrong magnetic order, or give one to a crystal that really has none."], "caution": "Some of these results are doubtful; see the notes after them.", "structure": {"cell": {"a": 6.801, "b": 7.885, "c": 13.645, "beta": 91.83}, "sites": [["Hg", "2a", 0, 0, 0], ["Hg", "4e", 0.0006, 0.2046, 0.2629], ["U", "2d", 0.5, 0, 0.5], ["Te", "4e", 0.2083, 0.5328, 0.6701], ["Cl", "4e", 0.1778, 0.658, 0.9404], ["Cl", "4e", 0.334, 0.0535, 0.6683], ["Cl", "4e", 0.3445, 0.2199, 0.927]], "relaxed_in": "r²SCAN+rVV10", "starting_structure": "a calculated one from the Materials Project"}, "values": {"curie_temperature_K": null}, "ground_state": {"method": "r²SCAN+rVV10", "program": "dft", "energy_above_hull_meV_per_atom": 0, "magnetic_order": "ferromagnetic", "kind_of_order_is_decided_in_this_method": false}, "notes_on_the_results": {"notes": ["The fit is too poor for any of the figures below to be given as a value. Such a misfit comes from couplings of more than two spins, from orbitals that are filled differently in different orders, or from longer couplings than could be fitted.", "They are fitted to E = −Σ J e·e over pairs of unit vectors, so a positive J favours parallel spins. There are 3 couplings, out to 7.9 Å, which take in those of longer bonds. Of the couplings, 2 are too small to tell from none, and taken as none. The fit misses the energies by 0.20 meV per spin, where those energies span 0.94 meV per spin. The spins are U 2.0 μB, by the orders' net moments. Spin–orbit coupling is left out, and the functional describes the f moments of U badly, so what follows may be far from the truth.", "The chief couplings in meV, each with the first atom's number of such neighbours: U–U +0.25 (2 at 7.89 Å).", "All of one atom's couplings add up to: U +0.50 meV.", "In the model this order is stable against every small turn, so no spiral, canting or other order lies lower.", "In a classical Monte Carlo (UppASD) it orders at 0.04 K, against 1.9 K in mean field. Its couplings of over a twentieth of the strongest join the spins only into chains. The Monte Carlo's figure then rests on what little holds the order together, and on the shape of the sample that was simulated, so it isn't given as a value. Whether and where the real crystal orders would also depend on quantum fluctuations and on the anisotropy, which is left out. The Curie–Weiss temperature is +1.9 K for these classical spins.", "Magnons, by UppASD's linear spin-wave theory without anisotropy: their band is 1.0 meV wide, and some spins twist almost freely, at least in one direction, so no stiffness is given for the long waves.", "The remaining notes are on the crystal's structure and ground state.", "The magnetic order is undecided, since the lowest states are too close to rank with confidence.", "The gap depends on the order: in r²SCAN+rVV10 and on the same k-points, another state, with opposed spins and no net moment, has a gap that is 0.06 eV wider."]}, "run_times": {"this_property": ["r²SCAN+rVV10 single point, 11 runs (spin-polarised): from 20 s (24 atoms, 18 k-points) to 51 s (48 atoms, 12 k-points) on 16 vCPUs (AMD EPYC), summing to 6.4 min.", "UppASD, classical Heisenberg Monte Carlo temperature scan with the model's ground state and spin waves (2 spins and 2 couplings per cell, supercells of some thousands of spins): 31 s on 16 vCPUs (AMD EPYC).", "Together these used 1.9 vCPU-hours."]}}